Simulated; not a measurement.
{"formula": "Y3Al5O12", "space_group": "Ia-3d", "property": "a first look at the phonon spectrum and its stability", "method": {"name": "harmonic phonons in a learned potential, starting from the crystal as relaxed in r²SCAN", "program": "the learned potential PET-OMAD", "settings": {"potential": "PET-OMAD"}, "run_in": "PET-OMAD", "by_quantity": ["standard entropy: PET-OMAD, harmonic, on a structure that the potential relaxed and DFT didn't, at 298 K", "heat capacity: PET-OMAD, harmonic, at constant volume, on a structure that the potential relaxed and DFT didn't, at 298 K", "highest phonon at Γ without LO–TO splitting: PET-OMAD, harmonic, on a structure that the potential relaxed and DFT didn't"], "in_general": "The potential, and not DFT, relaxes the crystal. Force constants come from moving each atom in a supercell. A potential has no electric fields or spins, so the LO–TO splitting is missing. In PET-MAD, 14 of 217 non-magnetic crystals known at room temperature have imaginary modes, and nine in ten of the stable ones' entropies lie within 8% of measured ones (CRC Handbook; Robie and Hemingway, 1995). The potential gives the forces, and no DFT is run. Our own scripts relax the crystal, and find the force constants and frequencies at the calculated wavevectors. phonopy interpolates, and the scripts sum over its modes."}, "notes": ["Dispersion: the lowest and highest modes' frequencies in cm⁻¹ along three lines from Γ, in the reciprocal axes of the conventional cell, up to the wave that doubles the primitive cell. A point with * is interpolated."], "structure": {"cell": {"a": 12.01}, "sites": [["Y", "24c", 0.125, 0, 0.25], ["Al", "16a", 0, 0, 0], ["Al", "24d", 0.375, 0, 0.25], ["O", "96h", 0.0307, 0.0504, 0.6489]], "relaxed_in": "r²SCAN", "starting_structure": "a measured one from the Crystallography Open Database"}, "values": {"has_no_imaginary_phonon_by_a_learned_potential": true, "lowest_optical_phonon_at_Γ_(negative_if_imaginary)_by_a_learned_potential_in_cm⁻¹": 115, "highest_phonon_at_Γ_without_the_LO_shift_by_a_learned_potential_in_cm⁻¹": 840, "lowest_phonon_among_the_waves_that_double_the_cell_(negative_if_imaginary)_by_a_learned_potential_in_cm⁻¹": 108, "most_imaginary_phonon_(negative_or_0_if_there_is_none)_by_a_learned_potential_in_cm⁻¹": 0, "top_of_the_phonon_spectrum_by_a_learned_potential_in_cm⁻¹": 840, "mean_phonon_frequency_by_a_learned_potential_in_cm⁻¹": 417, "ratio_of_the_lowest_phonon_gap's_upper_edge_to_its_lower_(1_if_there_is_no_gap)_by_a_learned_potential": 1.08, "zero-point_energy_by_a_learned_potential_in_meV_per_atom": 77.6, "vibrational_entropy_at_298_K_by_a_learned_potential_in_J/(K·mol_of_atoms)": 15.0, "harmonic_heat_capacity_at_298_K_by_a_learned_potential_in_J/(K·mol_of_atoms)": 17.7}, "notes_on_the_results": {"notes": ["Harmonic phonons in the learned potential PET-OMAD, which learned PBEsol, from moving each atom in a supercell at least 11 Å across. The potential itself relaxed the crystal, to 10.78 Å³ per atom, and every value here is for that structure, which DFT didn't relax. The potential has no electric fields, so a polar insulator's LO–TO splitting is missing, and the top of its spectrum may be too low.", "Stability: no mode is imaginary at the wavevectors that were calculated, and the interpolation finds none between them, though it can miss a weak instability to a uniform strain.", "At Γ the optical modes are at 115 (×3), 127 (×3), 133 (×3), 137 (×3), 141 (×3), 152 (×3), 152 (×2), 159, 162 (×3), 168, 173 (×3), 202 (×3), 206 (×3), 208 (×2), 209 (×3), 210 (×3), 226 (×3), 244 (×3), 246 (×2), 251 (×3), 253, 260 (×3), 271 (×3), 278 (×3), 278 (×3), 293 (×3), 294 (×3), 305 (×2), 307, 314 (×3), 315 (×3), 317, 325 (×2), 329 (×2), 341 (×3), 348 (×3), 350 (×3), 352 (×2), 352 (×3), 357, 363 (×3), 364 (×3), 367, 368 (×3), 372 (×3), 381, 382 (×2), 391 (×3), 396 (×3), 407, 416 (×3), 417 (×3), 421 (×3), 422 (×2), 427, 427 (×2), 428 (×3), 435 (×3), 448 (×3), 452 (×3), 454, 457 (×3), 489 (×3), 495, 495 (×3), 496 (×2), 504 (×2), 507 (×2), 511 (×3), 516 (×3), 535, 539 (×3), 539 (×3), 557 (×3), 569 (×3), 582 (×2), 625, 673 (×3), 683 (×3), 684 (×3), 686 (×3), 690 (×2), 701 (×3), 710 (×3), 713 (×3), 727 (×2), 728 (×3), 737, 745 (×2), 746 (×2), 757, 760 (×3), 770 (×3), 773 (×3), 824, 833 (×3) and 840 cm⁻¹. No mode elsewhere is higher.", "On the zone's boundary, where a wave doubles the cell, the lowest mode at each point is 108 cm⁻¹ at H. The softest has 62% of its kinetic energy on Y, 21% on O and 16% on Al. Y moves furthest.", "Branches, with each element's share of their kinetic energy: 192 from 0 to 625 cm⁻¹ (57% O, 24% Al, 19% Y); 48 from 672 to 840 cm⁻¹ (73% O, 27% Al). The gap between them is 47 cm⁻¹ wide, and the frequency of its upper edge is 1.08 times that of its lower edge.", "The mean frequency is 417 cm⁻¹. By element it is 187 for Y, 435 for Al and 468 for O. At 298 K the root-mean-square displacement along one axis is 0.062 Å for Y, 0.060 Å for Al and 0.068 Å for O.", "The zero-point energy is 77.6 meV per atom, and the vibrational free energy, with it, is 59 meV per atom at 298 K, −12 at 600 K and −161 at 1000 K. At 298 K the entropy is 15.0 and the heat capacity at constant volume 17.7 J/(K·mol of atoms), which is 71% of 3R. These leave out anharmonicity, thermal expansion and any part of the electrons or spins.", "Along (ζ, 0, 0), ζ = 0: 0 (×3), 115 (×3), 127 (×3), 133 (×3), 137 (×3), 141 (×3), 152 (×3), 152 (×2), 159, 162 (×3), 168, 173 (×3), 202 (×3), 206 (×3), 208 (×2), …, 770 (×3), 773 (×3), 824, 833 (×3), 840; ζ = 1/2*: 62 (×2), 105, 111, 116 (×2), 118, 119 (×2), 123, 126, 132 (×2), 137 (×2), 140, 141 (×2), 144, 149, 152 (×2), …, 787, 829 (×2), 830, 831, 836; ζ = 1: 108 (×6), 110 (×2), 112 (×4), 144 (×6), 145 (×4), 173 (×4), 176 (×6), 198 (×2), 203 (×6), 213 (×6), 234 (×2), 248 (×4), 258 (×6), 262 (×2), 274 (×6), …, 736 (×6), 749 (×2), 780 (×6), 791 (×2), 828 (×6).", "Along (ζ, ζ, 0), ζ = 0: as above; ζ = 1/4*: 45, 49, 75, 111, 113, 118, 122, 123, 127, 127, 131, 135, 135, 136 (×2), 138, …, 828, 829, 831, 833, 835; ζ = 1/2*: 85 (×2), 89 (×2), 119 (×2), 121 (×2), 128 (×2), 131 (×2), 134 (×2), 136 (×2), 144 (×2), 149 (×2), 150 (×2), 162 (×2), 167 (×2), 174 (×2), 183 (×2), …, 781 (×2), 787 (×2), 809 (×2), 830 (×2), 834 (×2).", "Along (ζ, ζ, ζ), ζ = 0: as above; ζ = 1/2*: 100 (×4), 110 (×4), 134 (×4), 135 (×4), 143 (×4), 165 (×4), 170 (×4), 178 (×4), 192 (×4), 196 (×4), 211 (×4), 221 (×4), 238 (×4), 239 (×4), 258 (×4), …, 747 (×4), 747 (×4), 766 (×4), 810 (×4), 827 (×4); ζ = 1: 108 (×6), 110 (×2), 112 (×4), 144 (×6), 145 (×4), 173 (×4), 176 (×6), 198 (×2), 203 (×6), 213 (×6), 234 (×2), 248 (×4), 258 (×6), 262 (×2), 274 (×6), …, 736 (×6), 749 (×2), 780 (×6), 791 (×2), 828 (×6)."]}, "run_times": {"this_calculation": ["The learned potential PET-OMAD, relaxation, and finite-displacement phonons in a supercell (160 atoms, 480 displacements): 86 s on 16 vCPUs (Intel Xeon).", "phonopy, phonon spectrum and thermal properties from given force constants (80 atoms): 3 s on 4 vCPUs (Intel Xeon).", "phonopy, phonon dispersion from given force constants (80 atoms): 2 s on 4 vCPUs (Intel Xeon).", "Together these used 23 vCPU-minutes."]}}